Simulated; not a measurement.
{"fragment": "SiH3CH3", "formula": "SiCH6", "covered_by": "Cl*, 10 in the cell, or 6.3 a nm²", "face": "PtSi(011)", "about": "Part of a network of reactions for the thermal atomic layer deposition of PtSi on itself. The slab was cut from the crystal at rev-vdW-DF2's lattice (a = 5.657, b = 3.626, c = 5.967 Å), and is 8.2 Å thick, with its lowest 50% of atoms held and Si outermost. In rev-vdW-DF2 it had the lowest surface energy of 37 endings of 9 low-index faces that aren't polar, each in its smallest cell, at chemical potentials midway between those of the film's equilibria with its two neighbouring solids. In rev-vdW-DF2's tests of this slab with Cl, CO and an adatom, a finer k-mesh than the energies' moved an energy of adsorption by up to 0.02 eV (1.4%), and more held layers by 0.11 eV (9.7%), where the percentages are of those energies' mean size.", "method": "Plane-wave PAW DFT in our DFT code. rev-vdW-DF2 made the structures and vibrations, from starts that learned potentials proposed, and r²SCAN+rVV10, optB88-vdW and RPBE are single points on those structures. optB88-vdW is close kin to rev-vdW-DF2, so their agreement shows little. RPBE has no dispersion, so it binds large fragments too weakly, to the slab and to each other. A star marks what is adsorbed. Energies are electronic, with no zero-point energy unless they say so. PET-MAD ran with D3 dispersion. The slab is Pt48Si48, with its lowest 48 atoms held, in a cell of 1.58 nm² by 27.5 Å, with a dipole correction. Its k-mesh is 2×2 shifted for structures and 2×2 shifted for energies, which are extrapolated from a Gaussian smearing of 0.2 eV. Each energy had a search for lower electronic states. rev-vdW-DF2's also tested for a magnet, and the other methods have spin only where it found one. In a bond or a structure the slab's atoms are marked (s) and the layer's (l), and z is from the slab's highest atom under the layer alone. Atoms count as bonded within 1.22 times the sum of their covalent radii plus 0.1 Å, and hollows of different stacking aren't told apart. Wavenumbers are with the slab held still, so by the reduced mass the stretch of a bond to one of its atoms is too low, by up to about half where that atom is much the lighter. The layer is held still too, so the stretch of a heavy atom's bond to one of its light atoms can be several times too low. The layer's copies are spectators, and whatever the equation names is added to them. Every structure has that same count, which stay whole on the slab but are arranged anew, and its energy is taken against the layer alone, as its own search arranged it, which needn't be the lowest way. What is added can squeeze the spectators into the rest of a small cell, which can cost more than on a wide face at this coverage. Only a metal atom that is added, bare or in a complex, may bond to spectators, and not if one of its ligands is their like. Any other bond to one counts as another species, and so as another step. Whether such a layer would form, or last at a process's temperature, isn't tested here.", "the_layer_alone_in_rev-vdW-DF2": {"copies_by_their_bonds": {"Cl to 1 Si": 8, "Cl to 1 Pt and 1 Si": 2}}, "known_errors": ["Against 9 binding energies of H, O and small molecules on Ru, Rh and Ir, derived from measurements, the mean absolute error was 0.33 eV (29% of the mean size) in rev-vdW-DF2, 0.49 (43%) in r²SCAN+rVV10, 0.33 (29%) in optB88-vdW and 0.29 (25%) in RPBE. In rev-vdW-DF2, all of them were too strong. RPBE's error is mostly that of NH₃ and two alkanes, which it binds too weakly or not at all. In rev-vdW-DF2, 7 differences between them of over 0.2 eV (0.61 on average) were 25% off, and 100% had the right sign. So rev-vdW-DF2 missed our pass mark (0.2 eV and 25%, with differences under 50% off and 85% right in sign). Trends between faces are barely tested. No measured case had a halogen, a precursor or a large ligand, or was on Mo or a compound.", "That check is of clean faces. Among spectators only two values were checked, water's binding among O on Ru and CO's barrier to burning among O on Rh (with 0.44 of a layer, against the measured 0.5), and the mean absolute error was 0.18 eV (20% of the mean size) in rev-vdW-DF2, 0.33 (37%) in r²SCAN+rVV10, 0.18 (21%) in optB88-vdW and 0.27 (30%) in RPBE. These are too few for a pass.", "A lower arrangement may exist. A fragment that is no step's reactant has seldom had such a start.", "Of 161 random states and tops on covered faces, a search twice as long from another seed found one lower by over 0.1 eV for 29 (18%), by 1.12 eV at most, and only a higher one for 25. It found one for 1 of the 2 that had none.", "In 14 random cases with no spin in the narrower cells, VASP's r²SCAN+rVV10 gave the saddles' heights over their two ends within 0.008 eV of this program's on average (1.0% of their mean size), and 0.04 eV at worst."], "search": "The learned potential PET-MAD relaxed 112 starts, and then 64 changes to the lowest. The starts brought the free molecule down onto the layer or into a hole in it, or took its poses from the clean face, so a lower form may lie behind a barrier. Another learned potential relaxed the lowest again. DFT relaxed 3 of the proposed structures.", "reaction": "SiH3CH3(g) → SiH3CH3*", "its_energy_eV": {"covered": {"rev-vdW-DF2": -0.22, "r²SCAN+rVV10": -0.23, "optB88-vdW": -0.32, "RPBE": 0.22, "range": "0.54 eV, 218% of their mean size (0.10 eV without RPBE)", "signs": "differ, but only by RPBE's"}, "clean": {"rev-vdW-DF2": -0.3, "r²SCAN+rVV10": -0.33, "optB88-vdW": -0.38, "RPBE": 0.17}}, "rise_from_the_clean_face_eV": {"rev-vdW-DF2": 0.09, "r²SCAN+rVV10": 0.09, "optB88-vdW": 0.06, "RPBE": 0.05, "range": "0.04 eV, of values near zero (0.03 eV without RPBE)", "signs": "agree"}, "in_rev-vdW-DF2": {"bonded": "it lies clear of the slab", "bonded_on_the_clean_face": "no bond to the slab", "bonds_to_the_slab_Å": "none, and the nearest contact is 3.57 Å", "own_bonds_Å": {"C1–H2": 1.1, "C1–H3": 1.1, "C1–H4": 1.1, "C1–Si5": 1.88, "Si5–H6": 1.49, "Si5–H7": 1.49, "Si5–H8": 1.5}, "bader_charge_e": 0.0, "bader_charges_e": {"C1": -0.71, "H2": 0.01, "H3": 0.01, "H4": 0.01, "Si5": 2.67, "H6": -0.66, "H7": -0.67, "H8": -0.67}, "work_function_eV": {"the_layer_alone": 5.53, "with_it": 5.47}, "wavenumbers_cm-1": "28 42 49 74 97 136 217 514 540 683 856 859 911 923 930 1244 1411 1414 2146 2153 2155 2950 3024 3026", "to_the_nearest_spectators_Å": ["Si5–Cl(l) 3.59", "Si5–Cl(l) 3.76", "H6–Cl(l) 3.84"], "structure_Å": "C1 0.00 0.00 4.60; H2 -0.06 0.31 5.65; H3 0.26 -1.07 4.58; H4 0.82 0.56 4.13; Si5 -1.63 0.32 3.72; H6 -2.02 1.75 3.85; H7 -1.52 -0.01 2.27; H8 -2.72 -0.52 4.31; Cl(l) -4.29 1.30 1.52; Cl(l) 0.48 2.67 1.67; Cl(l) -2.21 4.36 1.04"}, "notes_on_the_results": {"doubts": ["SiH3CH3*, with the layer, moves an atom of the slab by about 0.77 Å, so it doesn't simply lie on the face as that was cut."]}, "run_times": ["a search for a fragment's layers with the learned potential PET-MAD (120 atoms): 2,849 s on 16 vCPUs (AMD EPYC).", "anneals by molecular dynamics, and relaxations with a learned potential, and not DFT (106 atoms): 111 s on one shared H100.", "relaxations with a learned potential, and not DFT, 2 runs (106 to 114 atoms): 1 to 2 s each on one shared H100.", "rev-vdW-DF2 relaxation of a slab in our DFT code, 7 runs (106 to 114 atoms): 118 to 301 s each on 16 vCPUs (AMD EPYC).", "rev-vdW-DF2 single point on a slab in our DFT code, with a search for lower electronic states, 4 runs (106 to 114 atoms): 56 to 606 s each on 16 vCPUs (AMD EPYC, Intel Xeon).", "a search for a fragment's poses with the learned potential PET-MAD (104 atoms): 218 s on 16 vCPUs (AMD EPYC).", "a search for a fragment's poses among spectators with the learned potential PET-MAD (114 atoms): 961 s on 16 vCPUs (Intel Xeon).", "r²SCAN+rVV10 single point on a slab in our DFT code, with a search for lower electronic states, 2 runs (106 to 114 atoms): 271 to 418 s each on 16 vCPUs (AMD EPYC, Intel Xeon).", "optB88-vdW single point on a slab in our DFT code, with a search for lower electronic states, 2 runs (106 to 114 atoms): 74 to 185 s each on 16 vCPUs (AMD EPYC, Intel Xeon).", "RPBE single point on a slab in our DFT code, with a search for lower electronic states, 2 runs (106 to 114 atoms): 40 to 103 s each on 16 vCPUs (AMD EPYC, Intel Xeon).", "rev-vdW-DF2 force constants of an adsorbate by finite differences in our DFT code, 2 runs (114 atoms): 565 to 634 s each on 16 vCPUs (AMD EPYC)."]}